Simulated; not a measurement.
{"film": "amorphous In–Ga–Zn oxide (In:Ga:Zn = 10:1:1)", "defect": "one added H", "method": "Plane-wave PAW DFT in VASP 6.6.1, with the potentials In_d, Ga_d_GW, Zn, O and H, at 450 eV, in a periodic amorphous cell of about 72 metal atoms, made self-consistent at the one k-point (¼, ¼, ¼). Each run begins with a rough one in PBEsol, which in a charged cell gives a BRMIX warning, as it starts from neutral atoms. Every run is a single point at a structure that r²SCAN relaxed in our DFT code, in a cell that a learned potential had quenched. A defect's structure is a minimum from a search about one site. It needn't be the lowest there, nor its charge the stable one. The cell has one defect for about 100 O, and a uniform background cancels any charge. Its O are matched to the perfect film's by the least movement, which also names any vacant site, and a distance from the defect is from the nearest of that site and its H. r²SCAN and LAK are meta-GGAs, and HSE06 is a screened hybrid. A shift is a core electron's binding energy, as XPS sees it, less its element's mean in the perfect cell. An initial-state shift has no hole, and is that of the depth of r²SCAN's 1s level, for the metals too. A shift with the hole comes from the cost in total energy of taking an electron from one atom's O 1s, In 3d, Ga 2p or Zn 2p shell and out of the cell, while the valence electrons relax, without spin, and the atoms and the other core electrons are held. That cost less the 1s level's depth is set against its mean over eight O, or two atoms of that metal, drawn at random from the perfect cell, and the difference is added to the initial-state shift. A defect's cell is aligned with the perfect one on the levels of the half of the atoms that lie furthest from the defect. The atoms described are any hydroxyl's O, the nearest metal to any H on metal and, where electrons are trapped, the nearby metal or pair of metals whose spheres gain most s electrons in r²SCAN. Beside an H, those must also match the metals that hold the electrons in our DFT code. If that leaves no O or no metal, the most changed one is added, which is that within 4 Å whose 1s level the defect moves most, up or down. In, Ga and Zn count as bonded to O within 2.65, 2.35 and 2.5 Å, and to H within 2.45, 2.2 and 2.25, and H to O within 1.3.", "film's_making": "The film is modelled by 7 cubic, periodic and stoichiometric cells of 177 atoms, with no surface and no hydrogen of their own. A learned potential cooled each from a melt, at 30 K/ps from 1,900 to 700 K, at no pressure. Most compositions were cooled more slowly, but those like this one then tend to crystallise. 1 more of this film's cells was dropped for beginning to crystallise. r²SCAN relaxed the cells to zero pressure, though a cube keeps a shear stress of about 1 GPa, and aged them: it put a vacancy (neutral, and +2) or a proton at each O, or a hydride beside each metal atom, relaxed, undid that and relaxed again, and kept any form that was over 0.04 eV lower with no O–O or metal–metal bond. A wider search can still find lower ones. A sputtered or ALD film isn't made so, and its structure may differ.", "known_errors": "An initial-state shift can have the wrong sign beside a defect: in our first 450 or so defects, r²SCAN's hole added 0.4 to 1.0 eV at a hydroxyl, and took 0.3 to 1.0 eV from a metal with trapped electrons, 0.2 ± 0.1 from a hydride's metal and 0.1 ± 0.2 from an O beside a vacancy. Beside a charged defect that was alone, with no free carriers, the shifts would be roughly 0.2 eV higher for each positive charge and lower for each negative one, which can be 100% of them, and that isn't added. The few drawn atoms leave the zero of the shifts with a hole unsure by about 0.04 eV, or 8% of a shift of 0.5 eV. In five defects' cells, a cutoff of 600 eV or four k-points moved r²SCAN's shifts by at most 0.01 eV, or 2% of their mean size. Between gases, such shifts were within about 5% of those of PySCF with all electrons, though each metal had only two or three gases. No larger cell was tried, and no second code has repeated a film.", "lab_check": "Against hydroxyls' measured O 1s shifts in eight crystalline hydroxides and oxyhydroxides, r²SCAN's were 14% (0.16 eV) off on average, mostly too small, which passes our bar of 25%. LAK's and HSE06's were 12% off. In amorphous InGaZnO₄, ZnGa₂O₄ and ZnAl₂O₄, seven separations of O 1s from a metal's line, less the same in that metal's own oxide, were 92% (0.23 eV) off in r²SCAN, which misses that bar, though the sources themselves scatter by 0.1 to 0.3 eV. The shifts of metal–metal bonds in GaSe and InSe had the right sign and were 33% too small, but are too few for a test. No shift at a vacancy or a hydride was checked.", "series": "XPS shifts: added H atoms in amorphous In–Ga–Zn oxide (In:Ga:Zn = 10:1:1)", "cell": {"name": "cell 1, site 141", "atoms_with_no_defect": "In60 Ga6 Zn6 O105", "side_Å": 13.34, "film's_density_g/cm³": 6.57}, "charge": "+1", "hydrogen_is": "a hydroxyl", "atoms_within_4_Å_of_the_defect_or_described_below,_by_their_numbers_in_this_cell,_xyz_in_Å": "H 177: 0.00 0.00 0.00; O 171: 0.12 -0.15 0.96; O 88: 0.59 -2.00 -1.21; O 90: 1.05 0.79 -2.04; In 18: 0.39 -2.42 0.88; In 25: -0.25 2.03 1.71; O 155: -1.74 -0.32 -2.03; In 9: 2.28 -0.73 -1.27; Ga 60: -1.21 -2.07 -1.63; O 169: -2.24 1.71 0.93; O 143: 2.86 0.90 0.05; In 51: 2.37 -0.08 1.89; O 160: 2.48 -1.90 0.73; In 56: 1.72 2.57 -1.06; In 54: -3.11 0.73 -0.82; O 166: -1.63 -2.87 0.01; O 128: 0.23 3.33 0.18; O 114: 1.48 1.57 2.86; In 8: -0.22 0.05 -3.61; O 145: 1.37 -1.25 3.35; O 140: -1.20 1.17 3.46; In 38: -2.89 0.25 2.51; O 124: -3.75 -0.61 0.66", "atoms": [{"line": "O 1s of atom 171", "is": "a hydroxyl's O", "neighbours_(and_how_many_O_each_metal_has)": "In at 2.29 Å (6 O), In at 2.34 Å (6 O), In at 2.43 Å (6 O); H at 0.974 Å", "from_the_defect_Å": 0.97, "in_the_perfect_film": "In at 2.12 Å (6 O), In at 2.19 Å (6 O), In at 2.20 Å (6 O)", "moved_from_there_Å": 0.37, "initial-state_shift_in_r²SCAN_eV": 0.92, "of_which_the_change_from_the_perfect_film_eV": 1.64, "shift_with_the_hole_eV": {"r²SCAN": 1.66, "LAK": 1.85, "HSE06": 1.65}}, {"line": "In 3d of atom 18", "is": "the most changed metal within 4 Å", "neighbours": "O at 2.08, 2.14, 2.16, 2.24, 2.26 and 2.29 Å; nearest metal Ga at 2.99 Å", "from_the_defect_Å": 2.6, "in_the_perfect_film": "O at 2.08, 2.12, 2.13, 2.20, 2.24 and 2.37 Å; nearest metal Ga at 2.95 Å", "moved_from_there_Å": 0.15, "initial-state_shift_in_r²SCAN_eV": 0.24, "of_which_the_change_from_the_perfect_film_eV": 0.48, "shift_with_the_hole_eV": {"r²SCAN": 0.35, "LAK": 0.39, "HSE06": 0.33}}], "other_atoms_within_4_Å": {"columns": "the atom (and its neighbours), its distance from the defect in Å, its initial-state shift in r²SCAN, and the change in that from the perfect film, in eV", "rows": ["O 88 (In2Ga) 2.41 -0.33 0.17", "O 90 (In3) 2.43 -0.26 0.18", "In 25 (6 O) 2.67 -0.23 0.12", "O 155 (In2Ga) 2.70 0.55 0.05", "In 9 (5 O) 2.71 0.26 0.20", "Ga 60 (4 O) 2.90 0.00 0.08", "O 169 (In4) 2.96 0.03 0.00", "O 143 (In4) 3.00 0.21 0.12", "In 51 (6 O) 3.03 -0.13 0.42", "O 160 (In3Ga) 3.21 0.76 0.26", "In 56 (6 O) 3.27 -0.07 0.07", "In 54 (5 O) 3.30 0.42 -0.01", "O 166 (In3Ga) 3.31 0.54 0.07", "O 128 (In3) 3.35 -0.31 0.06", "O 114 (In4) 3.58 -0.12 0.21", "In 8 (5 O) 3.61 0.28 0.09", "O 145 (In3) 3.83 0.11 0.26", "O 140 (In4) 3.84 0.26 -0.02", "In 38 (6 O) 3.84 0.10 -0.01", "O 124 (In3Zn) 3.86 -0.25 -0.03"]}, "initial-state_shifts_in_r²SCAN_of_the_cell's_104_O_other_than_a_hydroxyl's": {"mean_change_from_the_perfect_film_of_the_12_within_4_Å_eV": 0.11, "greatest_eV": {"here": 0.76, "at_the_same_sites_in_the_perfect_film": 0.81}, "number_over_+0.8_eV": {"here": 0, "at_the_same_sites_in_the_perfect_film": 1}}, "rough_addition_to_the_shifts_beside_the_defect_if_it_were_alone,_with_no_background_or_free_carriers,_as_a_point_charge_in_the_film's_calculated_static_permittivity_eV": 0.17, "mean_seconds_for_one_hole_on_16_vCPUs,_with_the_last_two_starting_from_r²SCAN's_orbitals": {"the start in PBEsol": 282, "r²SCAN": 436, "LAK": 428, "HSE06": 2964}, "run_times": ["r²SCAN ground state, with core levels and field gradients, in VASP, 2 runs (177 to 178 atoms): 693 to 815 s each on 16 vCPUs (AMD EPYC).", "single points with a core hole in r²SCAN, then LAK, then HSE06, in VASP, 2 runs (178 atoms): 3,708 to 4,517 s each on 16 vCPUs (Intel Xeon).", "LAK ground state, with core levels and field gradients, in VASP (178 atoms): 1,146 s on 16 vCPUs (AMD EPYC).", "HSE06 ground state, with core levels and field gradients, in VASP (178 atoms): 4,736 s on 16 vCPUs (AMD EPYC)."]}